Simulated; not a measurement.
{"formula": "BaLaAuTe2Se", "space_group": "Cmcm", "property": "band gap", "method": {"name": "HSE06, without phonons or spin–orbit coupling, but for the values that name the coupling", "program": "dft", "known_error": "In our tests on 150 semiconductors to which it gave 1 to 4 eV, HSE06 missed the measured gap by 0.3 eV on average, and was up to about 1 eV too narrow in ionic ones."}, "notes": ["The change that spin–orbit coupling makes to the gap is from HSE06 made self-consistent with it.", "In our tests on 16 gaps under 4 eV, HSE06 with the coupling was 0.2 eV narrower than measured on average, and it can be 1 eV narrower in an ionic crystal.", "Coordinates of k are in the reciprocal axes of the conventional cell."], "structure": {"cell": {"a": 4.509, "b": 14.891, "c": 11.219}, "sites": [["Ba", "4c", 0, 0.2661, 0.25], ["La", "4a", 0, 0, 0], ["Au", "4c", 0, 0.5305, 0.25], ["Te", "8f", 0, 0.3518, 0.5605], ["Se", "4c", 0, 0.9263, 0.25]], "relaxed_in": "r²SCAN+rVV10", "starting_structure": "a calculated one from the Open Quantum Materials Database"}, "values": {"band_gap_eV": 1.48, "gap_type": "indirect", "valence_top_at": "Γ", "conduction_bottom_at": "zone-boundary point k = (0, 1, 0)", "least_direct_gap_eV": 1.73, "least_direct_gap_at": "Γ", "band_gap_with_spin_orbit_eV": 1.33, "least_direct_gap_with_spin_orbit_eV": 1.57}, "ground_state": {"method": "r²SCAN+rVV10", "program": "dft", "energy_above_hull_meV_per_atom": 19, "band_gap_eV": 1.18, "band_gap_with_spin_orbit_eV": 1.06, "magnetic_order": "none"}, "run_times": {"this_property": ["HSE06 single point with band energies, 2 runs (12 atoms): 18 s (12 k-points, bands at 1 k-point) and 51 s (48 k-points, bands at 2 k-points) on 16 vCPUs (AMD EPYC).", "HSE06+SOC single point with band energies (12 atoms, 12 k-points, bands at 1 k-point): 76 s on 32 vCPUs (AMD EPYC).", "Together these used 59 vCPU-minutes."]}}